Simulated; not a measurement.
{"formula": "LaC2IO6", "space_group": "C2/c", "property": "Bader charges", "method": {"name": "r²SCAN, with Bader's analysis of the density", "program": "our DFT code", "known_error": "In our tests on over 100 crystals, our DFT code's and VASP's mean charges of an element differed by 0.01 e in the median, and by about 0.3 e at most, in perchlorates, where our DFT code's match a calculation with all the electrons."}, "notes": ["Sites are numbered by element in the order of the structure's list, and are given only where an element's atoms differ by 0.05 e or more.", "A Bader charge is not an oxidation state: in a salt it's usually smaller, and in an alloy it also counts how the atoms share the space.", "Our own script averages the atoms' charges, and gives any maximum of the density on a bond between two like atoms of a non-metal or metalloid to those atoms.", "The values leave out spin–orbit coupling.", "The remaining notes are on the crystal's structure and ground state.", "The gap in r²SCAN is typically 20 to 30% too narrow, by our tests.", "With spin–orbit coupling a gap in r²SCAN is usually too narrow, so it needn't be nearer the real one than the gap without."], "structure": {"cell": {"a": 9.714, "b": 9.405, "c": 7.98, "beta": 123.68}, "sites": [["La", "4e", 0, 0.074, 0.25], ["C", "8f", 0.2429, 0.3588, 0.2203], ["I", "4e", 0, 0.6038, 0.25], ["O", "8f", 0.1331, 0.0873, 0.6171], ["O", "8f", 0.1503, 0.2653, 0.2163], ["O", "8f", 0.2272, 0.4124, 0.0578]], "relaxed_in": "r²SCAN", "starting_structure": "a calculated one from the Alexandria database"}, "values": {"mean_charges_e": {"La": 2.35, "C": 2.38, "I": 0.57, "O": -1.28}, "charges_of_unlike_sites_e": {"O1": -1.31, "O2": -1.32, "O3": -1.21}, "mean_basin_volumes_Å3": {"La": 18.9, "C": 2.9, "I": 35.1, "O": 15.3}}, "ground_state": {"method": "r²SCAN", "program": "our DFT code", "energy_above_hull_meV_per_atom": 51, "magnetic_order": "none"}, "run_times": {"this_property": ["Our DFT code, r²SCAN single point with Bader charges (20 atoms, 128 k-points): 20 s on 16 vCPUs (Intel Xeon)."]}}